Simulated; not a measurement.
{"formula": "PuH2Br6", "space_group": "C2/c", "property": "relaxed structure and formation energy", "method": {"name": "r²SCAN+rVV10", "program": "dft", "known_error": "On molecular and organic crystals with hydrogen in our tests, none with a Hubbard U, it put 14 formation energies 0.1 eV per atom below their measured enthalpies, and made volumes 5% too small, on average."}, "notes": ["A learned potential took the relaxation's first steps, and DFT finished it. No distortion of lower symmetry was looked for, except any that an order of spins or orbitals brings, so the crystal may be unstable against one.", "The values with spin–orbit coupling rest on a further run, with no atom moved and the spins started along c. All the others leave it out. With Pa to Cm we haven't tested the coupling's effect on the formation energy against measurement, and it can differ much between functionals and between programs.", "The hull is built from a list of measured and predicted phases of these elements, in the same method. Most of those were relaxed by a learned potential and then loosely by DFT, which in a few left the potential's cell as it was.", "In our tests the cohesive energies of Th to Cm missed by up to 1 eV per atom.", "The density takes Pu's mass number as 244.", "The formation energy leaves out zero-point energy, which matters with so much hydrogen.", "A label such as Br1 counts that element's sites, in the structure's order.", "Our list of phases has no other structure of this formula, so none was compared.", "A partly filled 5f shell has several states in r²SCAN, and a calculation can end in one that is up to 0.1 eV per atom above the lowest, with another gap and another ranking of the magnetic orders.", "The moments on plutonium are the spins alone, without the orbital moment, which opposes the spin and is usually as large or larger. The real moments on plutonium, and their order, may be quite different, or they may vanish.", "Plutonium has no stable isotope, so this crystal is radioactive.", "Its gap is called direct or indirect in the zone of the magnetic cell, which is twice as large as the crystal's primitive cell and folds its bands. r²SCAN puts the filled 5f levels of plutonium too high and the empty ones too low, so the real gap may be much wider than r²SCAN's, as it was by 1.5 to 2 eV in our tests of three dioxides.", "r²SCAN+rVV10 can choose the wrong magnetic order, or give one to a crystal that really has none."], "caution": "Some of these results are doubtful; see the notes after them.", "structure": {"cell": {"a": 13.103, "b": 11.801, "c": 6.747, "beta": 97.12}, "sites": [["Pu", "4e", 0, 0.1128, 0.25], ["H", "8f", 0.1214, 0.5238, -0.0411], ["Br", "8f", 0.1189, 0.0715, 0.6198], ["Br", "8f", 0.1275, 0.2605, 0.1186], ["Br", "8f", 0.1293, 0.4065, 0.6348]], "relaxed_in": "r²SCAN+rVV10", "before_relaxation": {"source": "a calculated one from the Alexandria database", "space_group": "C2/c", "cell": {"a": 14.948, "b": 12.172, "c": 7.441, "beta": 93.67}, "sites": [["Pu", "4e", 0, 0.0909, 0.25], ["H", "8f", 0.1195, 0.468, 0.1327], ["Br", "8f", 0.1016, 0.0751, 0.5855], ["Br", "8f", 0.1117, 0.2423, 0.1365], ["Br", "8f", 0.1426, 0.4183, 0.6624]]}}, "values": {"formation_energy_eV_per_atom": -0.961, "energy_above_hull_meV_per_atom": 36, "cohesive_energy_eV_per_atom": 2.88, "band_gap_eV": 0.8, "gap_is_direct": true, "least_direct_gap_eV": 0.8, "density_g_per_cm3": 4.66, "volume_Å3_per_atom": 28.75, "magnetic_order": "antiferromagnetic", "kind_of_order_is_decided_in_this_method": false, "net_moment_μB_per_formula_unit": 0.0, "formation_energy_with_spin_orbit_eV_per_atom": -0.969, "band_gap_with_spin_orbit_eV": 0.8, "dimensions_of_bonding": 1, "is_polar": false, "nearest_neighbours_Å": {"H–Br": 1.44, "Pu–Br": 2.64}, "neighbours": {"Pu": "6 Br (2 at 2.64, 2 at 2.82 and 2 at 2.87 Å) [PuBr₆ octahedron, angles 82 to 97°]", "H": "1 Br at 1.44 Å, facing 1 Br at 2.60 Å (Br–H···Br 173°)", "Br1": "2 Pu at 2.82 and 2.87 Å (98° apart)", "Br2": "1 Pu at 2.64 Å", "Br3": "1 H at 1.44 Å"}, "lowest_mixture_of_other_formulas": [{"formula": "PuBr4", "space_group": "C2/c", "share_of_atoms": 0.556, "formation_energy_eV_per_atom": -1.583, "structure_is_by_analogy": true}, {"formula": "HBr", "space_group": "Cmc2_1", "share_of_atoms": 0.444, "formation_energy_eV_per_atom": -0.264, "structure_is_from": "the Materials Project"}], "energy_above_that_mixture_meV_per_atom": 36}, "notes_on_the_results": {"notes": ["Through its 6 Br, Pu shares edges with 2 Pu.", "The strongest bonds, judged by their lengths, form chains and separate HBr groups, and the shortest contact between those is H–Br at 2.60 Å. That joins two of one kind of part, and not parts of different kinds. Between atoms other than H it is Br–Br at 3.69 Å.", "Without a learned potential's first steps, DFT ends in a similar structure, which isn't clearly lower.", "The formation energy is relative to distorted δ-Pu (not its usual form, antiferromagnetic in r²SCAN+rVV10, unlike the real metal), H₂ molecules and solid Br₂.", "The magnetic order is undecided, since the lowest states are too close to rank with confidence."]}, "run_times": {"relaxation_and_ground_state": ["The learned potential PET-OMat, first guess at the structure, which DFT may not use (18 atoms): 19 s on 4 vCPUs (AMD EPYC).", "r²SCAN+rVV10 single point, 39 runs (spin-polarised): from 21 s (18 atoms, 32 k-points, light settings) to 23 min (72 atoms, 8 k-points, light settings) on 16 vCPUs, summing to 2.0 h.", "r²SCAN+rVV10 relaxation, 12 runs (spin-polarised): from 67 s (18 atoms, 24 k-points, 2 steps) to 21 min (18 atoms, 30 k-points, 24 steps) on 16 vCPUs, summing to 70 min.", "r²SCAN+rVV10 relaxation, 2 runs (spin-polarised): 22 min (18 atoms, 48 k-points, 14 steps) and 88 min (72 atoms, 32 k-points, 2 steps) on 32 vCPUs (Intel Xeon).", "r²SCAN+rVV10 relaxation, with its SCF unconverged, 2 runs (spin-polarised): 2.2 min (18 atoms, 48 k-points) and 64 min (72 atoms, 32 k-points) on 16 vCPUs.", "r²SCAN+rVV10 single point with band energies, 3 runs (36 atoms, spin-polarised): from 2.2 min (48 k-points, bands at 74 k-points) to 3.4 min (48 k-points, bands at 40 k-points) on 16 vCPUs, summing to 8.2 min.", "r²SCAN+rVV10+SOC single point with band energies (36 atoms, 16 k-points, bands at 11 k-points): 24 min on 16 vCPUs (Intel Xeon).", "Together these used 135 vCPU-hours."]}}